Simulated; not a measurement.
{"formula": "Rb2LiAmCl6", "space_group": "Fm-3m", "property": "magnetic ground state among collinear orders", "method": {"name": "r²SCAN+rVV10", "program": "dft", "known_error": "On compounds of Ce, Yb and the actinides in our tests, it told rightly whether a magnet has a net moment or is an antiferromagnet in 29 of 41, and gave moments to 30 of 43 that have no magnetic order."}, "notes": ["The moments are spins alone, and a site's is that within a sphere whose radius is about 0.4 of its atom's shortest bond.", "A partly filled 5f shell has several states in r²SCAN, and a calculation can end in one that is up to 0.1 eV per atom above the lowest, with another gap and another ranking of the magnetic orders. In our tests against measurement, r²SCAN bound trivalent americium too weakly, by about 0.8 eV for each Am atom, and tetravalent by 0.4. So it can make americium divalent where it really isn't.", "The moments on americium are the spins alone, without the orbital moment. In trivalent americium, the usual kind, the orbital moment cancels the spin, so americium may really have no moment.", "r²SCAN puts the filled 5f levels of americium too high and the empty ones too low, so the real gap may be much wider than r²SCAN's, as it was by 1.5 to 2 eV in our tests of three dioxides."], "caution": "Some of these results are doubtful; see the notes after them.", "structure": {"cell": {"a": 10.375}, "sites": [["Rb", "8c", 0.25, 0.25, 0.25], ["Li", "4a", 0, 0, 0], ["Am", "4b", 0.5, 0.5, 0.5], ["Cl", "24e", 0.242, 0, 0]], "relaxed_in": "r²SCAN+rVV10", "starting_structure": "a guess, made by putting other elements into another crystal's structure, with its cell estimated from like compounds, by learned potentials and a fit to DFT's volumes"}, "values": {"magnetic_order": "ferromagnetic", "kind_of_order_is_decided_in_this_method": false, "net_moment_μB_per_formula_unit": 6.0, "magnetisation_T": 0.25, "site_moments_μB": {"Am": 5.7}, "list_of_orders": null}, "ground_state": {"method": "r²SCAN+rVV10", "program": "dft", "energy_above_hull_meV_per_atom": null}, "notes_on_the_results": {"notes": ["The magnetic order is undecided, since the lowest states are too close to rank with confidence. One of them has opposed spins and no net moment, and the values are for another. The spins lie 7.3 Å or more apart and hardly couple, so they would be paramagnetic at all but the lowest temperatures.", "This is the lowest state found from four collinear starts. With the full k-points, and relaxed only where that promised a gain, the best other state lies 0.4 meV per Am higher. The gap depends on the order: in r²SCAN+rVV10 and on the same k-points, another state, with opposed spins and no net moment, has a gap that is 0.05 eV wider. In the rougher runs, an opposed order has a gap in r²SCAN+rVV10 that is 0.12 eV wider than parallel spins'.", "An order of the f orbitals strains the crystal by up to 1.1% and shifts atoms by up to 0.03 Å, which is averaged out in the structure that is given.", "The f electrons can settle in several states here, and a plain start needn't reach the lowest. So after a first relaxation and search of the magnetic orders, the DFT code searched for it, on coarse settings and with no symmetry imposed. The r²SCAN+rVV10 structure and order were then found again, starting from that search's orbitals, which have less symmetry than the structure that is given, as the final ones may. A lower state may still exist, as in a larger cell. The starts and orders that this record tells of are the second search's. Each search of the orbitals was also tried with a negligible U, of 10⁻⁶ eV, which can change where it ends. The crystal isn't compared with competing phases, since their orbitals weren't searched in that way. The ground state wasn't run with spin–orbit coupling."]}}